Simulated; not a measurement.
{"formula": "HfCuAu4", "space_group": "C2/m", "property": "plasma frequency and Fermi velocity", "method": {"name": "r²SCAN", "program": "The DFT code and BoltzTraP2 26.3.1", "known_error": "In our tests on 28 metals, its plasma frequencies missed the measured ones by 13% in the median and were mostly too high, most of all in the magnets Fe and FeSn, at 1.7 and 2.6 times the measured."}, "notes": ["BoltzTraP2 interpolated the bands from 583 irreducible k-points. The sums over the Fermi surface are at 300 K, without spin–orbit coupling. The plasma frequency is Drude's, unscreened. All electrons are taken to have one mean free path λ, which isn't calculated. Correlations that make electrons heavier are left out."], "values": {"plasma_frequency_eV": 5.09, "rms_fermi_velocity_1e5_m_per_s": 6.09, "resistivity_times_mean_free_path_1e-16_ohm_m2": 12.7, "lowest_plasma_frequency_eV": 4.38, "highest_plasma_frequency_eV": 5.97, "resistivity_times_mean_free_path_along_best_axis_1e-16_ohm_m2": 9.51, "resistivity_times_mean_free_path_along_worst_axis_1e-16_ohm_m2": 17.2}, "structure": {"cell": {"a": 4.895, "b": 8.644, "c": 4.917, "beta": 98.41}, "sites": [["Hf", "2a", 0, 0, 0], ["Cu", "2d", 0, 0.5, 0.5], ["Au", "4g", 0, 0.3371, 0], ["Au", "4h", 0, 0.1635, 0.5]], "relaxed_in": "r²SCAN", "starting_structure": "a calculated one from the Alexandria database"}, "ground_state": {"method": "r²SCAN", "program": "dft", "energy_above_hull_meV_per_atom": 63, "magnetic_order": "none"}, "notes_on_the_results": {"notes": ["The plasma frequency is 5.97 eV at 6° from [101], 4.80 at 6° from [10−1] and 4.38 along b, with a root mean square of 5.09. On their own k-mesh, these sums have 0.46 states per eV and atom at the Fermi level.", "The resistivity times λ is 9.51 × 10⁻¹⁶ Ω m² at 4° from [101], 13.7 at 4° from [10−1] and 17.2 along b, with a harmonic mean of 12.7."]}, "run_times": {"this_property": ["r²SCAN single point with band energies (6 atoms, 432 k-points, bands at 214 k-points): 30 s on 4 vCPUs (AMD EPYC).", "r²SCAN single point with band energies, 2 runs (6 atoms, 432 k-points): 13 s (bands at 320 k-points) and 16 s (bands at 583 k-points) on 16 vCPUs (AMD EPYC).", "BoltzTraP2, band interpolation and Boltzmann transport, 2 runs (6 atoms, 3 bands): 9 s (214 irreducible k-points) and 9 s (583 irreducible k-points) on 4 vCPUs (AMD EPYC).", "Together these used 11 vCPU-minutes."]}}